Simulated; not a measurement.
{"material": "amorphous PScO₄ on GaN", "family": "amorphous insulators on GaN and silicon carbide", "design": {"channel": "GaN", "host": "P", "guest": "Sc", "share": 0.5, "nitrogen": 0}, "what": "band alignment of amorphous PScO₄ on GaN(0001)", "method": "The line-up is the mean of 10 stacks in r²SCAN, and the insulator's edges are the median of 6 vibrating cells in dielectric-dependent PBE0. All were quenched with the learned potential PET-MAD. The channel's edges are HSE06's, with spin–orbit coupling. The code is our DFT code, but for the channel's lattice and spin–orbit shift and the permittivity, which are VASP's. The interfaces are abrupt, with no interlayer. A stack has a gap if r²SCAN gives it over 0.3 eV at its one k-point. The others are averaged in, and the barriers are unsound if they are the majority. The optical permittivity is from r²SCAN in VASP.", "check_against_measurements": {"summary": "Barriers for holes were compared with 18 photoemission values from three groups, mostly of simple oxides on GaN. A change of insulator within one group's values was 0.63 eV off, against 1.03 eV for predicting no change, but among the metal oxides alone it was hardly better than predicting no change. Barriers for electrons failed the same check (1.6 eV off, no better than no change), and oxynitrides, the interface's own dipole and the other properties are unchecked.", "properties": {"barrier for holes": {"bar": "missed, with an error in a change of 0.63 eV, where 0.5 was allowed and predicting no change gives 1.03", "least_change_taken_as_resolved": "0.65 eV"}}, "failed": {"barrier for electrons": "an error in a change of 1.63 eV, against a bar of 0.50 and 1.60 for predicting no change"}}, "known_limit": "Against 12 measured cases on GaN and SiC, ten of this method's conduction edges were within about 0.8 eV, as often high as low. MgO's was about 3 eV too low, and that of an oxide of Al and Ti 1.5 eV too high. So a change in the barrier for electrons between insulators was no better than predicting none.", "caveats": ["By our own rule, a cell is partly crystallised if its cations' strongest Bragg peak is over half a perfect crystal's. Glassy ones have 0.15 to 0.4 of it, and some lie between.", "The hybrid's gaps of these glasses can miss those of real films by about 2 eV either way. Silica's is 9.9 eV against a measured 8.9 (Afanas'ev and Stesmans, 2000), and MgO's barriers on GaN are 2.3 eV for holes and 0.1 for electrons, against a measured 1.2 and 2.8 (Supardan and colleagues, 2019)."], "percent_of_stacks_with_a_gap": 100.0, "channel_gap_ev": 3.154, "values": {"electron_barrier_ev": 3.432, "hole_barrier_ev": 1.622, "insulator_gap_ev": 8.209, "density_g_cm3": 2.584, "optical_permittivity": 2.662}, "standard_errors_of_sampling": {"electron_barrier_ev": 0.178, "hole_barrier_ev": 0.178, "insulator_gap_ev": 0.059, "density_g_cm3": 0.027, "optical_permittivity": 0.016}, "partly_crystallised_but_counted_with_the_rest": {"stacks": "0 of 10", "cells_of_the_glass": "0 of 6"}, "definitions": "The barrier for holes is the channel's valence edge less the insulator's, and that for electrons is the insulator's conduction edge less the channel's. By our own rule, the glass's valence edge passes over one filled level for every 20 anions, which in oxides usually puts it 0.2 to 0.7 eV under the highest, and with nitrogen can put it further. Its conduction edge passes over up to as many empty levels that are spread over fewer than ten atoms.", "run_times": ["r²SCAN and HSE06 on the channel's crystal in our DFT code (4 atoms): 11 s on 16 vCPUs (Intel Xeon).", "melt, quench and vibrations of the glass with PET-MAD, 6 runs (108 atoms): 1,776 to 3,409 s each on 4 vCPUs (AMD EPYC).", "r²SCAN relaxation of the glass in our DFT code, 6 runs (108 atoms): 344 to 529 s each on 16 vCPUs (AMD EPYC, Intel Xeon).", "levels of the glass in our DFT code, once with HSE06 and twice with dielectric-dependent PBE0, 6 runs (108 atoms): 253 to 721 s each on 16 vCPUs (AMD EPYC, Intel Xeon).", "melt and quench of the insulator on the channel with PET-MAD, 10 runs (291 atoms): 1,222 to 1,994 s each on 16 vCPUs (AMD EPYC).", "r²SCAN relaxation of the stack in our DFT code, 10 runs (381 atoms): 354 to 1,267 s each on 16 vCPUs (AMD EPYC, Intel Xeon)."]}